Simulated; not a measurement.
{"formula": "MgZn3Se4", "space_group": "P-43m", "property": "a dopant's or impurity's charge states, levels and formation energy", "of": {"defect": "Er on Zn's site"}, "series": ["Guests on Zn's site in MgZn3Se4 (P-43m)", "Er on Zn's site in different crystals"], "results": {"r²SCAN": {"method": {"name": "r²SCAN supercell at one k-point, searched from several starting structures in PBEsol, corrected for its size, and set against HSE06's band edges, with the energies of the states that are stable or nearly so from a larger supercell of 96 atoms, with the 4f electrons of Er held in the core, as many as Er³⁺ has", "program": "VASP 6.6.1 for the supercells and the alignment of the band edges, and our DFT code for the host's permittivities, gap in HSE06 and competing phases, with our own scripts for the search, the relaxations and the size correction", "known_error": "As it's run here, 16 levels of single donors were 0.12 eV from measured ones on average, or 39% of their mean depth. It gave no value for 4 more, which may be the harder ones. The tests of the method as it's run here weren't blind: the calculation, and our rules for which values count, were refined after results on those cases had been seen, though nothing was fitted to them. With earlier builds and no larger supercell, a blind test missed our pass mark on 20 donors, whose depths were 0.15 eV from measured ones on average (75% of the mean depth). Any level at which the 4f shell of Er gains or loses an electron is missing, and so is any charge that needs one. Formation energies were checked only for 8 interstitial 3d metals in Si, and were 0.43 eV (16%) from measured ones on average, and mostly too low.", "formation_energies": "They are VASP's, all raised by 0.07 eV, which is our DFT code's difference from it on single points at a charge of +1, each with its own elements. That is because VASP's PAW files here are lighter."}, "values": {"host_band_gap_in_HSE06_eV": 2.64, "stable_charges": [1, 0], "transition_levels": [{"charges": "+1/0", "rests_on": "a hydrogen-like model with r²SCAN's band mass", "above_valence_band_eV": 2.61, "below_conduction_band_eV": 0.03, "kind": "shallow donor"}], "formation_energy_with_fermi_level_at_valence_band_top_eV": {"+1": -0.53, "0": 2.08, "-1": 5.2}, "formation_energy_with_fermi_level_in_mid_gap_eV": 0.79, "growth_for_these_energies": {"favours_the_defect": "most", "chemical_potentials_from_elements_at_0_K_eV": {"Er": -2.82, "Zn": 0.0}, "in_equilibrium_with": ["the phases into which the crystal would decompose, in its place", "elemental Zn", "solid ZnSe from the Materials Project", "solid MgSe from the Materials Project", "solid Er₂MgSe₄ from the Materials Project"]}}, "bader_charges": {"method": "Bader's partition of r²SCAN's density in our DFT code, on VASP's structures and spins, in units of e. They are usually much smaller than formal charges.", "by_the_cell's_charge": {"+1": {"guest": 1.87, "atom_that_it_replaces": 0.84, "nearest_neighbours": [{"element": "Se", "count": 4, "mean_charge": -1.17, "in_the_perfect_crystal": -1.04}]}}}, "second_code": {"method": "Our DFT code repeated the stable states in r²SCAN as single points on VASP's structures and spins, with its own PAW files and its own energies of the elements. It then searched each for a lower electronic state, with the spin free and the atoms held. The structures, the band edges, any change in a larger supercell and any hydrogen-like estimate are taken from the first calculation, so those aren't checked.", "formation_energy_from_the_elements_in_mid_gap": {"VASP_eV": -2.1, "dft_eV": -2.04, "difference_as_percent": 3.3}, "search_by_charge": {"+1": "It found no state more than 0.05 eV lower."}}}, "HSE06": {"method": {"name": "HSE06 supercell at one k-point, with the atoms relaxed from where r²SCAN left them after a search in PBEsol, and corrected for its size, with r²SCAN's changes of energy in a larger supercell of 96 atoms, with the 4f electrons of Er held in the core, as many as Er³⁺ has", "program": "Our DFT code, after the semilocal runs in VASP 6.6.1, with our own scripts for the search, the relaxations and the size correction", "known_error": "As it's run here, 19 levels of single donors were 0.10 eV from measured ones on average, or 32% of their mean depth. It gave no value for 1 more, which may be the harder ones. The tests of the method as it's run here weren't blind: the calculation, and our rules for which values count, were refined after results on those cases had been seen, though nothing was fitted to them. With an earlier build of VASP, no larger supercell and the atoms held, a blind test missed our pass mark on 20 donors, whose depths were 0.13 eV from measured ones on average (59% of the mean depth). Any level at which the 4f shell of Er gains or loses an electron is missing, and so is any charge that needs one."}, "values": {"host_band_gap_eV": 2.64, "stable_charges": [1, 0], "transition_levels": [{"charges": "+1/0", "rests_on": "a hydrogen-like model with r²SCAN's band mass", "above_valence_band_eV": 2.61, "below_conduction_band_eV": 0.03, "kind": "shallow donor"}]}}, "DD-RSH-CAM": {"method": {"name": "DD-RSH-CAM supercell at one k-point, with the atoms relaxed from where r²SCAN left them after a search in PBEsol, and corrected for its size, with r²SCAN's changes of energy in a larger supercell of 96 atoms, with the 4f electrons of Er held in the core, as many as Er³⁺ has", "program": "Our DFT code, after the semilocal runs in VASP 6.6.1, with our own scripts for the search, the relaxations and the size correction", "known_error": "As it's run here, 20 levels of single donors were 0.15 eV from measured ones on average, or 50% of their mean depth, and mostly too deep. The tests of the method as it's run here weren't blind: the calculation, and our rules for which values count, were refined after results on those cases had been seen, though nothing was fitted to them. With an earlier build of VASP, no larger supercell and the atoms held, a blind test missed our pass mark on 17 donors, whose depths were 0.19 eV from measured ones on average (79% of the mean depth). Any level at which the 4f shell of Er gains or loses an electron is missing, and so is any charge that needs one."}, "values": {"host_band_gap_eV": 3.37, "stable_charges": [1, 0], "transition_levels": [{"charges": "+1/0", "rests_on": "a hydrogen-like model with r²SCAN's band mass", "above_valence_band_eV": 3.34, "below_conduction_band_eV": 0.03, "kind": "shallow donor"}]}}}, "agreement": "The functionals r²SCAN, HSE06 and DD-RSH-CAM agree that this defect can turn positive (a donor level), and that it is stable at a charge of +1 and 0. A level counts here however deep it is, and needn't dope the crystal. The one level that can be compared is (+1/0): r²SCAN, HSE06 and DD-RSH-CAM make it shallow by the same hydrogen-like model, and differ by under 1% of the gap. These results aren't independent: the hybrids start from r²SCAN's structures and spins, or from each other's, and try no other charge, and r²SCAN takes HSE06's band edges.", "formation_energy_from_the_elements_in_mid_gap": {"about": "The guest comes from its element at 0 K, and any atom that it replaces returns to its own, so no compound limits their chemical potentials. The Fermi level is in the middle of HSE06's gap, and each method has its own lowest charge there. The elements have r²SCAN's structures and magnetic orders in each method, but for weak moments and moves worth under 0.05 eV, and any change that r²SCAN found in a larger supercell is added in each. Unless it's noted otherwise, the r²SCAN and rev-vdW-DF2 values are VASP's, shifted by our DFT code's difference from it on single points in r²SCAN. The HSE06 value comes from the same code and supercells as its levels, with no dispersion forces. The rev-vdW-DF2 value comes from single points in VASP on r²SCAN's structures and spins, at each charge within 0.5 eV of the lowest in r²SCAN. HSE06's and rev-vdW-DF2's formation energies haven't been checked against measurements. The 4f electrons of Er are held in the core, in the metal too, which may move all these values alike by some tenths of an eV.", "r²SCAN": {"program": "VASP, shifted towards our DFT code", "charge": 1, "energy_eV": -2.04}, "HSE06": {"program": "our DFT code", "charge": 1, "energy_eV": -1.89, "by_charge_with_fermi_level_at_valence_band_top_eV": {"+1": -3.21}}, "rev-vdW-DF2": {"program": "VASP, shifted towards our DFT code", "charge": 1, "energy_eV": -1.66}, "agreement": {"on_the_sign": "they agree", "spread_eV": 0.38, "spread_as_percent_of_the_mean_size": 20}}, "explaining_quantities": {"about": "These are for the first supercell, and the charges that came out stable, except those whose energy is only an estimate. Each functional relaxes from the last one's structure, and stops once it's predicted to gain under 8 meV more (16 in r²SCAN, after its first step), so distances may be a few hundredths of an Å off its own minimum, or still the last one's. One k-point can split bonds that should be equal, by as much as 6% for a soft centre in a narrow gap, and so a splitting of that size doesn't show a real distortion. A guest's move off its site may be false too. Orbitals are Kohn–Sham ones at the supercell's one k-point, which misses the band edges, and count from that functional's own valence-band top with no correction for the cell's charge, so they aren't transition levels. The nearest atoms needn't all be bonded.", "host_band_edges_on_r²SCAN's_structure_with_the_mean_potentials_aligned": {"r²SCAN": {"valence_band_top_eV": 0.0, "conduction_band_bottom_eV": 2.12}, "HSE06": {"valence_band_top_eV": -0.35, "conduction_band_bottom_eV": 2.29}}, "host_static_permittivity_in_r²SCAN_principal_values": [8.8, 8.8, 8.8], "r²SCAN": {"moments_and_shares": "within VASP's atomic spheres", "nearest_atoms_of_the_replaced_atom_Å": {"Se": [2.46, 2.46, 2.47, 2.47]}, "by_charge": {"+1": {"no_atom_moved_in_this_functional": true, "nearest_atoms_Å": {"Se": [2.68, 2.68, 2.68, 2.69]}, "guest_off_its_site_Å": 0.02, "largest_move_of_a_host_atom_Å": 0.23, "the_cell's_moment_μB": 0, "highest_filled_orbital": {"eV": -0.47, "percent_on_the_guest": 1}, "lowest_empty_orbital": {"eV": 3.19, "percent_on_the_guest": 64}}}}, "HSE06": {"moments_and_shares": "Hirshfeld's and Voronoi's, in our DFT code", "nearest_atoms_of_the_replaced_atom_Å": {"Se": [2.46, 2.46, 2.47, 2.47]}, "by_charge": {"+1": {"nearest_atoms_Å": {"Se": [2.68, 2.7, 2.7, 2.7]}, "guest_off_its_site_Å": 0.02, "largest_move_of_a_host_atom_Å": 0.24, "the_cell's_moment_μB": 0, "highest_filled_orbital": {"eV": -0.49, "percent_on_the_guest": 0}, "lowest_empty_orbital": {"eV": 3.82, "percent_on_the_guest": 41}}}}, "DD-RSH-CAM": {"moments_and_shares": "Hirshfeld's and Voronoi's, in our DFT code", "nearest_atoms_of_the_replaced_atom_Å": {"Se": [2.47, 2.47, 2.47, 2.47]}, "by_charge": {"+1": {"nearest_atoms_Å": {"Se": [2.67, 2.69, 2.69, 2.69]}, "guest_off_its_site_Å": 0.01, "largest_move_of_a_host_atom_Å": 0.22, "the_cell's_moment_μB": 0, "highest_filled_orbital": {"eV": -0.49, "percent_on_the_guest": 0}, "lowest_empty_orbital": {"eV": 4.47, "percent_on_the_guest": 43}}}}}, "structure": {"host": {"relaxed_in": "r²SCAN", "relaxed_by": "our DFT code", "cell": {"a": 5.738}, "sites": [["Mg", "1a", 0, 0, 0], ["Zn", "3c", 0, 0.5, 0.5], ["Se", "4e", 0.2562, 0.2562, 0.2562]], "starting_structure": "an ordered model of a disordered alloy, made by putting other elements into a structure from the Materials Project or the Crystallography Open Database and relaxing it with the learned potential PET-OMat"}, "defect_in_r²SCAN": {"supercell_vectors_Å": [[-5.738, -5.738, 5.738], [-5.738, 5.738, 5.738], [-5.738, 0.0, -11.475]], "the_16_nearest_atoms_from_the_guest_by_charge_Å": {"+1": [["Se", 1.6, 1.52, 1.52], ["Se", -1.59, -1.54, 1.5], ["Se", 1.59, -1.54, -1.52], ["Se", -1.61, 1.52, -1.54], ["Mg", 0.0, 2.93, 2.91], ["Mg", 0.03, -2.93, 2.92], ["Zn", -2.94, 0.01, 2.92], ["Zn", 2.93, 0.01, -2.94], ["Mg", -0.04, -2.93, -2.94], ["Mg", -0.01, 2.94, -2.94], ["Zn", 2.94, -0.04, 2.93], ["Zn", -2.95, 2.93, 0.01], ["Zn", 2.95, 2.94, -0.03], ["Zn", 2.94, -2.95, 0.02], ["Zn", -2.95, -0.04, -2.95], ["Zn", -2.95, -2.95, -0.04]]}}}, "notes": {"on all the methods": ["Charges from +1 to −3 were calculated, in a supercell of 48 atoms whose images lie 9.9 Å apart. There, at one mean-value k-point, away from Γ, VASP relaxed 38 defect structures with PBEsol, and then, with r²SCAN, the best at each charge that the defect held. A relaxation stops, often at its first step in the second functional, once it is predicted to gain under 4 meV more in the first or 8 meV in the second (16 after its first step), and that gain is counted. One that runs out of steps may have up to 50 meV left. The size correction (after Kumagai and Oba) uses a static permittivity of 8.8. Of the structures in PBEsol, 16 began from random distortions, at charges of +1 and −1. Where PBEsol left other forms near the best there, the lowest few were relaxed in r²SCAN too. Last, seven in PBEsol began from the best structure of a nearby charge. That stage found no clearly lower state that is counted.", "At a charge of −3 at least one starting structure didn't settle, or moved atoms too far out for this cell, and is left out. The 4f electrons of Er are held in the core, so any band edge, level or trapping that they would bring is left out.", "Only the nearest neighbours are listed, so longer bonds may be left out.", "Every value leaves out spin–orbit coupling, which in r²SCAN narrows the host's gap by 0.12 eV (6%).", "The host was relaxed with its symmetry kept. On a coarser k-mesh that both codes took, VASP's gap with the supercell's PAW files differs from our DFT code's in HSE06 by −0.017 eV (−0.7%), and in DD-RSH-CAM by −0.040 eV (−1.2%).", "DD-RSH-CAM's share of exact exchange comes from the electronic permittivity in r²SCAN, and wasn't made self-consistent. Fitted to the screening in the random-phase approximation on r²SCAN's bands, its inverse range is 1.21 Å⁻¹.", "The search can still miss a lower structure. In 91 settled defects of a random sample, twelve further random starting structures at each charge that they held lowered the least energy at some Fermi level by over 0.1 eV in 11, in r²SCAN's first supercell. The median of those falls was 0.4 eV (17% of the gap), and the largest 1.9 eV. Counting unstable charges too, 27 of 424 states fell by over 0.1 eV. This record's values include no such further random structures.", "To scale any error here, 0.1 eV is 3.8% of this crystal's gap in HSE06. The tests and other runs of ours that the methods' notes cite mostly used earlier builds of the programs."], "on r²SCAN": ["Aligned by the mean electrostatic potential, HSE06's valence-band top lies 0.35 eV below r²SCAN's, and its conduction-band bottom 0.17 eV above r²SCAN's, whose gap is 2.12 eV with the supercell's settings. Unless it is said below, a deep level stays put while those edges move, so its depth changes by that edge's shift.", "With r²SCAN, VASP also relaxed the states that are stable or nearly so in a larger supercell, of 96 atoms whose images lie 14.1 Å apart, and corrected them likewise. That changed their energies by −0.04 eV at +1. The results include those changes, while the structures are the first cell's. Any other charge takes the change of the nearest one that was repeated. Counting from the valence-band top, the first cell alone gave (+1/0) shallow, about 0.028 eV from the conduction-band bottom by a hydrogen-like model.", "The level (+1/0) is shallow: no deeper state of its electron was found by a search that began in PBEsol, and a hydrogen-like model with a calculated band mass of 0.16 free-electron masses binds it by roughly 0.028 eV. No negative state was found to be stable in the gap (though the crossing (+1/−1) lies only 0.23 eV inside the conduction band).", "At a charge of +1, it has 4 Se at 2.68 Å, where Zn had 4 Se at 2.46 Å.", "At a charge of −1 it or the atoms near it can rearrange, but the best such structure that was found misses being stable by 0.48 eV where it comes nearest: it has 4 Se at 2.68 to 2.80 Å and 2 Zn at 2.99 to 3.07 Å, where Zn had 4 Se at 2.46 Å, and lies 0.3 Å off the site, and 2 Zn atoms have moved 1.0 to 1.1 Å towards the defect's site.", "These energies put the crystal 14 meV per atom above its competing phases of other formulas, which is within the functional's error, so it is taken as level with them, which narrows the chemical potentials' range or fixes them.", "With the Fermi level at the valence-band top, the formation energy is 9.06 eV at a charge of −2 and 12.41 eV at −3. By these runs those charges are never stable, and in a larger cell the defect may not keep them.", "With the Fermi level less than 0.53 eV above the valence-band top its energy is below zero, so it would form until it had pushed the Fermi level back.", "HSE06 often makes so wide a gap too narrow, by a few tenths of an eV or, in the widest, by over 2 eV, so levels may lie further from one edge or both than is given, and one just inside the true gap may be missed. The edges' error also passes into the formation energies of charged states, and of those with a shallow or localised carrier.", "The chemical potentials rest on energies at 0 K in r²SCAN, by our DFT code, of the elements, the host and any competing phases, each relaxed within its symmetry and searched for lower magnetic states in small cells. Those phases were picked from lists of known and predicted crystals by earlier calculations and learned potentials' estimates, so one may have been missed. Unmeasured cells that seem to be only the host with a little of the guest weren't counted.", "In our DFT code's runs too the 4f electrons of Er were held in the core, which can put a potential that is counted from the metal some tenths of an eV off."], "on HSE06": ["Our DFT code then relaxed the perfect cell and five of the defect's structures in HSE06, on the same lattice. The perfect cell's atoms hardly moved. The valence-band top and the gap of 2.64 eV are HSE06's by our DFT code for the crystal's own cell, whose atoms were relaxed likewise, but on a k-mesh and with its symmetry kept. That hardly changed the gap.", "At each structure's end our DFT code searched for a lower electronic state, with the net spin free. The atoms were held in that search, so it can miss a state that is lower only once they have moved. For the states that count it found none more than 0.03 eV lower.", "With r²SCAN, VASP also relaxed the states that are stable or nearly so in a larger supercell, of 96 atoms whose images lie 14.1 Å apart, and corrected them likewise. That changed their energies by −0.04 eV at +1. HSE06 wasn't run in that cell, and its energies at those charges are given the same changes. Any other charge takes the change of the nearest one that was repeated.", "As the Fermi level rises through the gap, the defect's charge goes from +1 to 0. (+1/0) is shallow: no deeper state of its electron was found, and a hydrogen-like model with a calculated band mass of 0.16 free-electron masses binds it by roughly 0.028 eV. No negative state was found to be stable in the gap (though the crossing (+1/−1) lies only 0.32 eV inside the conduction band).", "Counting from the valence-band top, the study from r²SCAN's energies, in the same gap, has (+1/0) shallow, about 0.028 eV from the conduction-band bottom by a hydrogen-like model.", "At a charge of +1, it has 4 Se at 2.68 to 2.70 Å, where Zn had 4 Se at 2.46 Å.", "At a charge of −1 it can rearrange, but the best such structure that was found misses being stable by 0.67 eV where it comes nearest: it has 4 Se at 2.71 to 2.80 Å and 2 Zn at 3.02 to 3.09 Å, where Zn had 4 Se at 2.46 Å, and 2 Zn atoms have moved 1.0 to 1.1 Å towards the defect's site.", "The defect's own relaxation in HSE06 gained 0.01 eV at +1, 0.01 eV at 0, 0.01 eV at −1, 0.02 eV at −2 and 0.02 eV at −3.", "A shallow level's depth isn't the hybrid's own, since the model takes the mass and permittivity that the study in r²SCAN used. HSE06 often makes so wide a gap too narrow, by a few tenths of an eV or, in the widest, by over 2 eV, so levels may lie further from one edge or both than is given, and one just inside the true gap may be missed."], "on DD-RSH-CAM": ["Our DFT code then relaxed the perfect cell and five of the defect's structures in DD-RSH-CAM, on the same lattice. The perfect cell's atoms moved by up to 0.02 Å, which gained 0.03 eV, and the defect's structures were given the same moves beforehand. The valence-band top and the gap of 3.37 eV are DD-RSH-CAM's by our DFT code for the crystal's own cell, whose atoms were relaxed likewise, but on a k-mesh and with its symmetry kept. That widened the gap by 0.01 eV. DD-RSH-CAM's share of exact exchange falls from 100% at short range to 17% at long range, which is the inverse of the crystal's electronic permittivity, and is half way between at 0.4 Å.", "At each structure's end our DFT code searched for a lower electronic state, with the net spin free. The atoms were held in that search, so it can miss a state that is lower only once they have moved. For the states that count it found none more than 0.03 eV lower.", "With r²SCAN, VASP also relaxed the states that are stable or nearly so in a larger supercell, of 96 atoms whose images lie 14.1 Å apart, and corrected them likewise. That changed their energies by −0.04 eV at +1. DD-RSH-CAM wasn't run in that cell, and its energies at those charges are given the same changes. Any other charge takes the change of the nearest one that was repeated.", "As the Fermi level rises through the gap, the defect's charge goes from +1 to 0. (+1/0) is shallow: no deeper state of its electron was found, and a hydrogen-like model with a calculated band mass of 0.16 free-electron masses binds it by roughly 0.028 eV. No negative state was found to be stable in the gap (though the crossing (+1/−1) lies only 0.07 eV inside the conduction band).", "Counting from the valence-band top, the study from r²SCAN's energies, in HSE06's gap of 2.6 eV, has (+1/0) shallow, about 0.028 eV from the conduction-band bottom by a hydrogen-like model.", "At a charge of +1, it has 4 Se at 2.67 to 2.69 Å, where Zn had 4 Se at 2.47 Å.", "At a charge of −1 it can rearrange, but the best such structure that was found misses being stable by 0.16 eV where it comes nearest: it has 4 Se at 2.69 to 2.81 Å and 2 Zn at 3.06 to 3.12 Å, where Zn had 4 Se at 2.47 Å, and lies 0.3 Å off the site, and 2 Zn atoms have moved 0.9 to 1.0 Å towards the defect's site.", "The defect's own relaxation in DD-RSH-CAM gained 0.00 eV at +1, 0.01 eV at 0, 0.05 eV at −1, 0.05 eV at −2 and 0.07 eV at −3.", "A shallow level's depth isn't the hybrid's own, since the model takes the mass and permittivity that the study in r²SCAN used."]}, "run_times": ["HSE06 single point, with a search for lower states, in our DFT code (48 atoms): 242 s on 8 vCPUs (AMD EPYC).", "HSE06 relaxation, with a search for lower states, in our DFT code, 6 runs (48 atoms): 110 to 705 s each on 8 vCPUs (AMD EPYC, Intel Xeon).", "HSE06 band edges of the host in our DFT code, 2 runs (8 atoms): 19 to 29 s each on 16 vCPUs (Intel Xeon).", "HSE06 relaxation of the host's own cell in our DFT code (8 atoms): 14 s on 8 vCPUs (AMD EPYC).", "DD-RSH-CAM single point, with a search for lower states, in our DFT code (48 atoms): 236 s on 8 vCPUs (AMD EPYC).", "DD-RSH-CAM relaxation, with a search for lower states, in our DFT code, 6 runs (48 atoms): 223 to 1,160 s each on 8 vCPUs (AMD EPYC, Intel Xeon).", "DD-RSH-CAM band edges of the host in our DFT code, 2 runs (8 atoms): 21 to 45 s each on 16 vCPUs (Intel Xeon).", "DD-RSH-CAM relaxation of the host's own cell in our DFT code (8 atoms): 32 s on 8 vCPUs (Intel Xeon).", "HSE06 single point of a reference in our DFT code, 2 runs (2 atoms): 21 to 30 s each on 8 vCPUs (AMD EPYC).", "r²SCAN single point, with a search for lower states, in our DFT code, 2 runs (48 atoms): 44 to 132 s each on 8 vCPUs (AMD EPYC, Intel Xeon).", "r²SCAN single point of a reference in our DFT code, 2 runs (2 atoms): 5 to 8 s each on 8 vCPUs (AMD EPYC)."]}